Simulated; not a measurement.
{"formula": "In3AlP4", "space_group": "P-43m", "property": "point defect", "of": {"defect": "Pr on In's site"}, "method": {"name": "HSE06 supercell at one k-point, with the atoms held where r²SCAN left them after a search in PBEsol, and corrected for its size, with the 4f electrons of Pr held in the core, as many as Pr³⁺ has", "program": "VASP 6.6.1, with our DFT code for the band gap and the permittivities, and pydefect 0.10.1 for the correction", "known_error": "This sort of defect wasn't checked systematically, but donors' levels deeper than 0.1 eV were 0.3 eV from measured ones on average, and anion vacancies' 0.5 eV; any level at which the 4f shell of Pr gains or loses an electron is missing, and so is any charge that needs one."}, "notes": ["The 4f electrons of Pr are held in the core, so any band edge, level or trapping that they would bring is left out.", "An electron that might trap itself beside it wasn't sought. Only the nearest neighbours are listed, so longer bonds may be left out.", "The remaining notes are on the crystal's structure and ground state.", "The gap in r²SCAN is typically 20 to 30% too narrow, by our tests."], "values": {"host_band_gap_eV": 2.0, "stable_charges": [0], "transition_levels": []}, "structure": {"cell": {"a": 5.793}, "sites": [["In", "3c", 0, 0.5, 0.5], ["Al", "1a", 0, 0, 0], ["P", "4e", 0.2386, 0.2386, 0.2386]], "relaxed_in": "r²SCAN", "starting_structure": "a calculated one from the Alexandria database"}, "ground_state": {"method": "r²SCAN", "program": "our DFT code", "energy_above_hull_meV_per_atom": 9, "magnetic_order": "none"}, "notes_on_the_results": {"notes": ["Charges from +2 to −2 were calculated, in a supercell of 48 atoms whose images lie 10.0 Å apart. There, at one mean-value k-point, away from Γ, VASP relaxed 14 defect structures with PBEsol, and then, with r²SCAN, the best at each charge that the defect held. A relaxation stops, often at its first step in the second functional, once it is predicted to gain under 4 meV more in the first or 8 meV in the second, and that gain is counted. One that runs out of steps may have up to 50 meV left. The size correction (after Kumagai and Oba) uses a static permittivity of 11.7.", "VASP then ran HSE06 on two of the defect's structures and on the perfect cell, with the atoms held. Those are the states that were stable in r²SCAN or might become so, and the hybrid hasn't tested any other charge. The valence-band top is the perfect cell's highest level, moved by r²SCAN's step from its k-point to the true top, and the gap of 2.0 eV is HSE06's by our DFT code.", "The defect is neutral at every Fermi level, with no level found in the gap. No positive state was found to be stable in the gap (though the crossing (+1/0) lies only 0.26 eV inside the valence band). No negative state was found to be stable in the gap.", "Counting from the valence-band top, the study from r²SCAN's energies, in the same gap, has no level in the gap.", "At a charge of 0, it has 4 P at 2.79 Å, where In had 4 P at 2.55 Å."]}, "run_times": {"this_property": ["Our DFT code, r²SCAN single point (8 atoms, 54 k-points): 5 s on 4 vCPUs (AMD EPYC).", "Our DFT code, HSE06 single point with band energies (8 atoms, 54 k-points, bands at 1 k-point): 16 s on 16 vCPUs (AMD EPYC).", "Our DFT code, r²SCAN single point with band energies (8 atoms, 5×5×5 k-mesh, bands at 4 k-points): 6 s on 4 vCPUs (AMD EPYC).", "Our DFT code, r²SCAN DFPT Γ-point phonons, permittivity and Born charges with their ground state (8 atoms, 5×5×5 k-mesh, further k-points of its own for the field's response): 20 s on 16 vCPUs (AMD EPYC).", "pydefect, finite-size charge corrections, 20 runs: 1 to 3 s each on 4 vCPUs, summing to 37 s.", "Its runs, timed or not, include those on the perfect crystal, and the semilocal search for the defect's structures."]}}